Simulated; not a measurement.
{"formula": "Tb2Se3", "space_group": "Pnma", "property": "infrared spectrum", "method": {"name": "r²SCAN, from the harmonic vibrations at Γ and the Born charges", "program": "our DFT code", "known_error": "In our tests of r²SCAN on 200 measured infrared and Raman lines of 41 crystals, half of the frequencies were within 1.6% and nine in ten within 7%, soft ones worst, but no intensity was compared with a measurement; none of those tests used our PAW files with 4f in the core."}, "notes": ["By symmetry, the optical modes are 10Ag + 5B1g + 10B2g + 5B3g, seen in Raman spectra alone; 9B1u + 4B2u + 9B3u, seen in infrared spectra alone; and 5Au, seen in neither.", "Only a few kinds of bond are examined in naming a mode's motion, so it may also stretch others.", "The lines are at their harmonic, transverse frequencies. Stability away from Γ wasn't calculated. Intensities are areas, averaged over directions and for a mole of the formula as it's written. A relative one has the largest as 100, and is null where symmetry forbids the line. Brackets give the direction of the field that is absorbed. Only the main shares of the kinetic energy are given.", "The remaining notes are on the crystal's structure and ground state.", "A real form can lie above another if it is made at high pressure or temperature. DFT can also misrank two forms, as r²SCAN puts rutile above anatase, and hcp Co above bcc.", "Tb is calculated as trivalent, with its 4f electrons held in the core, so their moment and levels are left out. Its PAW file is pslibrary's, regenerated with an added f projector that was set by agreement with VASP."], "caution": "Some of these results are doubtful; see the notes after them.", "structure": {"cell": {"a": 11.151, "b": 4.032, "c": 11.003}, "sites": [["Tb", "4c", 0.0126, 0.25, 0.1871], ["Tb", "4c", 0.1931, 0.25, 0.5023], ["Se", "4c", 0.1188, 0.25, 0.944], ["Se", "4c", 0.2738, 0.25, 0.1953], ["Se", "4c", 0.4547, 0.25, 0.8739]], "relaxed_in": "r²SCAN", "starting_structure": "a calculated one from the Materials Project"}, "values": {"infrared_active_lines": 22, "strongest_line_cm-1": 154, "its_intensity_km_per_mol": 348, "total_intensity_km_per_mol": 1359, "highest_polar_longitudinal_frequency_cm-1": 211, "lines": [{"frequency_cm-1": 41, "symmetry": "B2g", "relative_intensity": null, "raman_active": true, "kinetic_energy": "Tb 73%, Se 27%"}, {"frequency_cm-1": 52, "symmetry": "B3u (∥ a)", "relative_intensity": 1, "raman_active": false, "kinetic_energy": "Tb 63%, Se 37%"}, {"frequency_cm-1": 54, "symmetry": "Au", "relative_intensity": null, "raman_active": false, "kinetic_energy": "Tb 62%, Se 38%"}, {"frequency_cm-1": 63, "symmetry": "Ag", "relative_intensity": null, "raman_active": true, "kinetic_energy": "Tb 76%, Se 24%"}, {"frequency_cm-1": 63, "symmetry": "B1g", "relative_intensity": null, "raman_active": true, "kinetic_energy": "Tb 77%, Se 23%"}, {"frequency_cm-1": 66, "symmetry": "B1u (∥ c)", "relative_intensity": 0, "raman_active": false, "kinetic_energy": "Tb 68%, Se 32%"}, {"frequency_cm-1": 67, "symmetry": "Au", "relative_intensity": null, "raman_active": false, "kinetic_energy": "Tb 76%, Se 24%"}, {"frequency_cm-1": 67, "symmetry": "B3g", "relative_intensity": null, "raman_active": true, "kinetic_energy": "Tb 70%, Se 30%"}, {"frequency_cm-1": 70, "symmetry": "Ag", "relative_intensity": null, "raman_active": true, "kinetic_energy": "Tb 79%, Se 21%"}, {"frequency_cm-1": 73, "symmetry": "B3g", "relative_intensity": null, "raman_active": true, "kinetic_energy": "Tb 83%, Se 17%"}, {"frequency_cm-1": 74, "symmetry": "B1g", "relative_intensity": null, "raman_active": true, "kinetic_energy": "Tb 68%, Se 32%"}, {"frequency_cm-1": 79, "symmetry": "Ag", "relative_intensity": null, "raman_active": true, "kinetic_energy": "Tb 78%, Se 22%"}, {"frequency_cm-1": 83, "symmetry": "B2u (∥ b)", "relative_intensity": 0, "raman_active": false, "kinetic_energy": "Tb 84%, Se 16%"}, {"frequency_cm-1": 88, "symmetry": "B3u (∥ a)", "relative_intensity": 0, "raman_active": false, "kinetic_energy": "Tb 60%, Se 40%"}, {"frequency_cm-1": 98, "symmetry": "B3u (∥ a)", "relative_intensity": 1, "raman_active": false, "kinetic_energy": "Tb 52%, Se 48%"}, {"frequency_cm-1": 103, "symmetry": "B2g", "relative_intensity": null, "raman_active": true, "kinetic_energy": "Tb 76%, Se 24%"}, {"frequency_cm-1": 106, "symmetry": "Au", "relative_intensity": null, "raman_active": false, "kinetic_energy": "Se 82%, Tb 18%"}, {"frequency_cm-1": 106, "symmetry": "B2g", "relative_intensity": null, "raman_active": true, "kinetic_energy": "Tb 80%, Se 20%"}, {"frequency_cm-1": 107, "symmetry": "B1u (∥ c)", "relative_intensity": 14, "raman_active": false, "kinetic_energy": "Tb 66%, Se 34%"}, {"frequency_cm-1": 111, "symmetry": "B1g", "relative_intensity": null, "raman_active": true, "kinetic_energy": "Se 66%, Tb 34%"}, {"frequency_cm-1": 111, "symmetry": "B1u (∥ c)", "relative_intensity": 4, "raman_active": false, "kinetic_energy": "Tb 70%, Se 30%"}, {"frequency_cm-1": 113, "symmetry": "Ag", "relative_intensity": null, "raman_active": true, "kinetic_energy": "Se 79%, Tb 21%"}, {"frequency_cm-1": 116, "symmetry": "B2u (∥ b)", "relative_intensity": 30, "raman_active": false, "kinetic_energy": "Se 73%, Tb 27%"}, {"frequency_cm-1": 116, "symmetry": "B3g", "relative_intensity": null, "raman_active": true, "kinetic_energy": "Se 78%, Tb 22%"}, {"frequency_cm-1": 118, "symmetry": "B2g", "relative_intensity": null, "raman_active": true, "kinetic_energy": "Tb 68%, Se 32%"}, {"frequency_cm-1": 121, "symmetry": "B1u (∥ c)", "relative_intensity": 31, "raman_active": false, "kinetic_energy": "Se 78%, Tb 22%"}, {"frequency_cm-1": 123, "symmetry": "B3u (∥ a)", "relative_intensity": 1, "raman_active": false, "kinetic_energy": "Se 56%, Tb 44%"}, {"frequency_cm-1": 124, "symmetry": "Ag", "relative_intensity": null, "raman_active": true, "kinetic_energy": "Se 78%, Tb 22%"}, {"frequency_cm-1": 135, "symmetry": "B1u (∥ c)", "relative_intensity": 38, "raman_active": false, "kinetic_energy": "Se 70%, Tb 30%"}, {"frequency_cm-1": 138, "symmetry": "B2u (∥ b)", "relative_intensity": 0, "raman_active": false, "kinetic_energy": "Se 99%", "motion": "stretches Tb–Se"}, {"frequency_cm-1": 140, "symmetry": "B2g", "relative_intensity": null, "raman_active": true, "kinetic_energy": "Se 94%"}, {"frequency_cm-1": 143, "symmetry": "B3u (∥ a)", "relative_intensity": 100, "raman_active": false, "kinetic_energy": "Se 57%, Tb 43%", "motion": "stretches Tb–Se"}, {"frequency_cm-1": 147, "symmetry": "Au", "relative_intensity": null, "raman_active": false, "kinetic_energy": "Se 80%, Tb 20%", "motion": "stretches Tb–Se"}, {"frequency_cm-1": 148, "symmetry": "B2g", "relative_intensity": null, "raman_active": true, "kinetic_energy": "Se 74%, Tb 26%"}, {"frequency_cm-1": 148, "symmetry": "Ag", "relative_intensity": null, "raman_active": true, "kinetic_energy": "Tb 68%, Se 32%"}, {"frequency_cm-1": 152, "symmetry": "B3u (∥ a)", "relative_intensity": 21, "raman_active": false, "kinetic_energy": "Se 67%, Tb 33%", "motion": "stretches Tb–Se"}, {"frequency_cm-1": 152, "symmetry": "B1u (∥ c)", "relative_intensity": 11, "raman_active": false, "kinetic_energy": "Se 74%, Tb 26%", "motion": "stretches Tb–Se"}, {"frequency_cm-1": 152, "symmetry": "Au", "relative_intensity": null, "raman_active": false, "kinetic_energy": "Se 76%, Tb 24%", "motion": "stretches Tb–Se"}, {"frequency_cm-1": 153, "symmetry": "B1g", "relative_intensity": null, "raman_active": true, "kinetic_energy": "Se 97%", "motion": "stretches Tb–Se"}, {"frequency_cm-1": 154, "symmetry": "B2u (∥ b)", "relative_intensity": 100, "raman_active": false, "kinetic_energy": "Se 69%, Tb 31%", "motion": "stretches Tb–Se"}, {"frequency_cm-1": 154, "symmetry": "Ag", "relative_intensity": null, "raman_active": true, "kinetic_energy": "Se 89%", "motion": "stretches Tb–Se"}, {"frequency_cm-1": 154, "symmetry": "B2g", "relative_intensity": null, "raman_active": true, "kinetic_energy": "Se 80%, Tb 20%"}, {"frequency_cm-1": 156, "symmetry": "B3g", "relative_intensity": null, "raman_active": true, "kinetic_energy": "Se 90%", "motion": "stretches Tb–Se"}, {"frequency_cm-1": 157, "symmetry": "B1u (∥ c)", "relative_intensity": 16, "raman_active": false, "kinetic_energy": "Se 74%, Tb 26%", "motion": "stretches Tb–Se"}, {"frequency_cm-1": 160, "symmetry": "B3g", "relative_intensity": null, "raman_active": true, "kinetic_energy": "Se 86%", "motion": "stretches Tb–Se"}, {"frequency_cm-1": 163, "symmetry": "B1g", "relative_intensity": null, "raman_active": true, "kinetic_energy": "Se 82%, Tb 18%", "motion": "stretches Tb–Se"}, {"frequency_cm-1": 169, "symmetry": "Ag", "relative_intensity": null, "raman_active": true, "kinetic_energy": "Se 87%", "motion": "stretches Tb–Se"}, {"frequency_cm-1": 172, "symmetry": "B2g", "relative_intensity": null, "raman_active": true, "kinetic_energy": "Se 87%"}, {"frequency_cm-1": 174, "symmetry": "B3u (∥ a)", "relative_intensity": 0, "raman_active": false, "kinetic_energy": "Se 87%", "motion": "stretches Tb–Se"}, {"frequency_cm-1": 178, "symmetry": "Ag", "relative_intensity": null, "raman_active": true, "kinetic_energy": "Se 74%, Tb 26%", "motion": "stretches Tb–Se"}, {"frequency_cm-1": 184, "symmetry": "B3u (∥ a)", "relative_intensity": 3, "raman_active": false, "kinetic_energy": "Se 77%, Tb 23%", "motion": "stretches Tb–Se"}, {"frequency_cm-1": 188, "symmetry": "B1u (∥ c)", "relative_intensity": 13, "raman_active": false, "kinetic_energy": "Se 70%, Tb 30%", "motion": "stretches Tb–Se"}, {"frequency_cm-1": 193, "symmetry": "B2g", "relative_intensity": null, "raman_active": true, "kinetic_energy": "Se 82%, Tb 18%", "motion": "stretches Tb–Se"}, {"frequency_cm-1": 196, "symmetry": "B3u (∥ a)", "relative_intensity": 3, "raman_active": false, "kinetic_energy": "Se 88%", "motion": "stretches Tb–Se"}, {"frequency_cm-1": 203, "symmetry": "Ag", "relative_intensity": null, "raman_active": true, "kinetic_energy": "Se 95%", "motion": "stretches Tb–Se"}, {"frequency_cm-1": 207, "symmetry": "B2g", "relative_intensity": null, "raman_active": true, "kinetic_energy": "Se 80%, Tb 20%", "motion": "stretches Tb–Se"}, {"frequency_cm-1": 207, "symmetry": "B1u (∥ c)", "relative_intensity": 0, "raman_active": false, "kinetic_energy": "Se 95%", "motion": "stretches Tb–Se"}]}, "ground_state": {"method": "r²SCAN", "program": "our DFT code", "energy_above_hull_meV_per_atom": 13, "magnetic_order_without_4f_moments": "none"}, "notes_on_the_results": {"notes": ["The second strongest line, at 143 cm⁻¹, is 100% as strong as the strongest, so a small error could make them change places.", "The Born charges, as means over directions and each element's atoms, are 3.93 for Tb and −2.62 for Se. A line's dipole needn't follow from the mean Born charges, since their principal values run from −3.16 to −1.88 for Se.", "The remaining notes are on the crystal's structure and ground state.", "The crystal lies 13 meV per atom above another structure of this formula, one built by analogy with a form of Y₂Se₃, in space group Fddd.", "At its size, the gap in r²SCAN is typically 20 to 40% too narrow, by our tests, and can be under half the real one."]}, "run_times": {"this_property": ["Our DFT code, r²SCAN DFPT Γ-point phonons, permittivity and Born charges with their ground state (20 atoms, 90 k-points, 432-point k-mesh for the field's response in a reduced basis): 36 min on 32 vCPUs (Intel Xeon)."]}}